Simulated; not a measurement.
{"formula": "YSc3Zn2", "space_group": "Pmc2_1", "property": "Bader charges", "method": {"name": "r²SCAN, with Bader's analysis of the density", "program": "our DFT code", "known_error": "In our tests on over 100 crystals, our DFT code's and VASP's mean charges of an element differed by 0.01 e in the median, and by about 0.3 e at most, in perchlorates, where our DFT code's match a calculation with all the electrons."}, "notes": ["Sites are numbered by element in the order of the structure's list, and are given only where an element's atoms differ by 0.05 e or more.", "A Bader charge is not an oxidation state: in a salt it's usually smaller, and in an alloy it also counts how the atoms share the space.", "Our own script averages the atoms' charges, and gives any maximum of the density on a bond between two like atoms of a non-metal or metalloid to those atoms.", "Electrons between the atoms, as in an electride, count as an atom's unless the density has a maximum there."], "structure": {"cell": {"a": 4.709, "b": 8.519, "c": 6.562}, "sites": [["Y", "2a", 0, 0.0556, 0], ["Sc", "2a", 0, 0.3342, 0.3471], ["Sc", "2b", 0.5, 0.1887, 0.6814], ["Sc", "2b", 0.5, 0.4434, 0.0358], ["Zn", "2a", 0, 0.3538, 0.7726], ["Zn", "2b", 0.5, 0.1511, 0.2589]], "relaxed_in": "r²SCAN", "starting_structure": "a calculated one from the Alexandria database"}, "values": {"mean_charges_e": {"Y": 1.31, "Sc": 1.25, "Zn": -2.53}, "charges_of_unlike_sites_e": {"Sc1": 1.26, "Sc2": 1.22, "Sc3": 1.28, "Zn1": -2.57, "Zn2": -2.5}, "mean_basin_volumes_Å3": {"Y": 18.6, "Sc": 14.6, "Zn": 34.6}}, "ground_state": {"method": "r²SCAN", "program": "our DFT code", "energy_above_hull_meV_per_atom": 24, "magnetic_order": "none"}, "run_times": {"this_property": ["Our DFT code, r²SCAN single point with Bader charges (12 atoms, 360 k-points): 23 s on 16 vCPUs (AMD EPYC)."]}}